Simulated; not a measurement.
{"formula": "KCr3Se3", "space_group": "P6_3/m", "property": "orbital make-up of the electronic states", "method": {"name": "r²SCAN, with Löwdin's projections of the states", "program": "our DFT code", "known_error": "In our tests on 61 crystals, our DFT code and VASP agreed within 0.05 eV on a centre and 1 point on a share nine times in ten, but another choice of orbitals often changes a share by 10 to 60% of itself, and typically moves a centre by 0.1 eV, or by 0.3 for an early metal's d and 0.7 for a metal's p."}, "notes": ["Our DFT code projects the states on free atoms' orbitals, made orthogonal by Löwdin's method, and our own script averages over energy, so counts and shares are approximate.", "A shell's centre is the mean energy of the middle 80% of its filled states, over all its element's atoms, and its marks are the means around their 10% and 90% points. Its count includes its share of the bonds, so a formally empty shell has one too.", "Energies are from the valence-band top, and states are counted down to −17 eV. A shell may have gaps between its marks, so its centre is a mean and needn't be a level. Weight in a distant band can pull a mark far out, and the centre too.", "The shares of the highest filled and the lowest empty state are means over any states that are degenerate with them. Those within 0.3 eV can differ, since a flatter band nearby can outweigh that state.", "The rest of the states lies in shells that aren't named, such as most elements' outer s, or in no orbital, as between the atoms. Most metals' empty p shells aren't projected on, so their neighbours' counts and shares take in part of that weight.", "These states are calculated without spin–orbit coupling, which would split Se 4p.", "The remaining notes are on the crystal's structure and ground state.", "r²SCAN can choose the wrong magnetic order, or give one to a crystal that really has none.", "r²SCAN puts the magnetic metals Cr, Fe and Co too low in energy beside many of their compounds, so this crystal's energy above the hull may be too high."], "caution": "The crystal's structure or ground state is in some doubt; see the notes after the results.", "values": {"filled_shells": {"K 3p": {"electrons_per_atom": 6.0, "centre_eV": -14.34, "lower_mark_eV": -14.4, "upper_mark_eV": -14.1}, "Cr 3d": {"electrons_per_atom": 4.9, "centre_eV": -1.64, "lower_mark_eV": -4.0, "upper_mark_eV": -0.3}, "Se 4p": {"electrons_per_atom": 4.8, "centre_eV": -3.17, "lower_mark_eV": -4.8, "upper_mark_eV": -1.0}}, "shares_within_0.3_eV_of_the_valence_band_top_percent": {"Cr 3d": 76, "Se 4p": 17, "the rest": 7}, "shares_within_0.3_eV_of_the_conduction_band_bottom_percent": {"Cr 3d": 64, "Se 4p": 26, "the rest": 9}, "shares_of_the_highest_filled_state_percent": {"Cr 3d": 73, "Se 4p": 21, "the rest": 6}, "shares_of_the_lowest_empty_state_percent": {"Cr 3d": 65, "Se 4p": 22, "the rest": 13}}, "structure": {"cell": {"a": 9.083, "c": 4.52}, "sites": [["K", "2c", "1/3", "2/3", 0.25], ["Cr", "6h", 0.0365, 0.2063, 0.25], ["Se", "6h", 0.3487, 0.2866, 0.25]], "relaxed_in": "r²SCAN", "starting_structure": "a guess, made by putting other elements into another crystal's structure, and relaxing or resizing it with learned potentials"}, "ground_state": {"method": "r²SCAN", "program": "our DFT code", "energy_above_hull_meV_per_atom": 8, "magnetic_order": "antiferromagnetic"}, "notes_on_the_results": {"notes": ["The highest energy at which K 3p holds most of the states is −14.29 eV, and the next band begins 0.25 eV above that.", "The remaining notes are on the crystal's structure and ground state.", "Without a U, the gap in r²SCAN of a compound with moments on an open d shell can be several times too narrow."]}, "run_times": {"this_property": ["Our DFT code, r²SCAN single point with density of states (14 atoms, 112 k-points, 588-point k-mesh for the density of states, spin-polarised): 72 s on 16 vCPUs (AMD EPYC)."]}}